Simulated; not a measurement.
{"formula": "BiMoO4", "space_group": "Pnc2", "property": "Bader charges", "method": {"name": "r²SCAN+U (U = 2.7 eV on Mo), with Bader's analysis of the density", "program": "our DFT code", "known_error": "In our tests on over 100 crystals, our DFT code's and VASP's mean charges of an element differed by 0.01 e in the median, and by about 0.3 e at most, in perchlorates, where our DFT code's match a calculation with all the electrons."}, "notes": ["A Bader charge is not an oxidation state: in a salt it's usually smaller, and in an alloy it also counts how the atoms share the space.", "Our own script averages the atoms' charges, and gives any maximum of the density on a bond between two like atoms of a non-metal or metalloid to those atoms.", "The values leave out spin–orbit coupling.", "The remaining notes are on the crystal's structure and ground state.", "The gap in r²SCAN+U may be too narrow, but a U on Mo or W can also open a gap in a crystal that is really a metal.", "r²SCAN+U can choose the wrong magnetic order, or give one to a crystal that really has none.", "A U can give moments to a compound with one d electron that really has none, as it does the metal SrVO₃, and VO₂, whose ions really pair."], "caution": "The crystal's structure or ground state is in some doubt; see the notes after the results.", "structure": {"cell": {"a": 5.202, "b": 5.437, "c": 5.565}, "sites": [["Bi", "2a", 0, 0, 0], ["Mo", "2b", 0.5, 0, 0.442], ["O", "4c", 0.2126, 0.1602, 0.3287], ["O", "4c", 0.3231, 0.7165, 0.1565]], "relaxed_in": "r²SCAN+U (U = 2.7 eV on Mo)", "starting_structure": "a calculated one from the Alexandria database"}, "values": {"mean_charges_e": {"Bi": 2.07, "Mo": 2.6, "O": -1.17}, "mean_basin_volumes_Å3": {"Bi": 16.8, "Mo": 10.3, "O": 12.9}}, "ground_state": {"method": "r²SCAN+U", "program": "our DFT code", "energy_above_hull_meV_per_atom": 75, "magnetic_order": "antiferromagnetic"}, "notes_on_the_results": {"notes": ["The remaining notes are on the crystal's structure and ground state.", "In its magnetic order, a distortion strains the crystal by up to 0.2% and shifts atoms by up to 0.01 Å, which is averaged out in the structure that is given."]}, "run_times": {"this_property": ["Our DFT code, r²SCAN+U single point with Bader charges (24 atoms, 128 k-points, spin-polarised): 63 s on 16 vCPUs (AMD EPYC)."]}}